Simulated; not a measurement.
{"formula": "Cr13Mn3", "space_group": "Amm2", "property": "orbital make-up of the electronic states", "method": {"name": "r²SCAN, with Löwdin's projections of the states", "program": "our DFT code", "known_error": "In our tests on 61 crystals, our DFT code and VASP agreed within 0.05 eV on a centre and 1 point on a share nine times in ten, but another choice of orbitals often changes a share by 10 to 60% of itself, and typically moves a centre by 0.1 eV, or by 0.3 for an early metal's d and 0.7 for a metal's p."}, "notes": ["Our DFT code projects the states on free atoms' orbitals, made orthogonal by Löwdin's method, and our own script averages over energy, so counts and shares are approximate.", "A shell's centre is the mean energy of the middle 80% of its filled states, over all its element's atoms, and its marks are the means around their 10% and 90% points. Its count includes its share of the bonds, so a formally empty shell has one too.", "Energies are from the Fermi level, and states are counted down to −12 eV, or −17 for Cr 3d. A shell may have gaps between its marks, so its centre is a mean and needn't be a level. Weight in a distant band can pull a mark far out, and the centre too.", "Densities of states are of both spins, and are converged to about 5%, except beside narrow peaks and in dips. Those at the Fermi level are averaged over about 0.1 eV, so beside a steep edge they take in its tail.", "The rest of the states lies in shells that aren't named, such as most elements' outer s, or in no orbital, as between the atoms. Most metals' empty p shells aren't projected on, so their neighbours' counts and shares take in part of that weight.", "The remaining notes are on the crystal's structure and ground state.", "r²SCAN puts the magnetic metals Cr, Fe and Co too low in energy beside many of their compounds, so one that has been made can seem unstable, most of all where that element is among its competing phases.", "r²SCAN can give a metal moments that are too large, or that the real one lacks, and can choose the wrong order.", "r²SCAN's large moments on Cr made several metals' volumes over 5% too large in our tests."], "structure": {"cell": {"a": 5.97, "b": 8.459, "c": 8.464}, "sites": [["Cr", "2a", 0, 0, 0], ["Cr", "2a", 0, 0, 0.4977], ["Cr", "2b", 0.5, 0, 0.0002], ["Cr", "4c", 0.2493, 0, 0.248], ["Cr", "4d", 0, 0.2486, 0.2487], ["Cr", "4e", 0.5, 0.251, 0.7487], ["Cr", "8f", 0.2494, 0.2494, -0.0013], ["Mn", "2b", 0.5, 0, 0.4964], ["Mn", "4c", 0.2493, 0, 0.7495]], "relaxed_in": "r²SCAN", "starting_structure": "a calculated one from the Alexandria database"}, "values": {"filled_shells": {"Cr 3d": {"electrons_per_atom": 5.0, "centre_eV": -2.78, "lower_mark_eV": -4.3, "upper_mark_eV": -1.6}, "Mn 3d": {"electrons_per_atom": 5.6, "centre_eV": -3.58, "lower_mark_eV": -4.7, "upper_mark_eV": -1.8}}, "states_at_the_fermi_level_per_eV_per_atom": 0.4, "mean_states_per_eV_per_atom_in_ranges_from_the_fermi_level": {"−1.5 to 0 eV": 0.31, "−0.3 to 0 eV": 0.29, "0 to 0.3 eV": 0.62, "0 to 1.5 eV": 1.61}, "shares_at_the_fermi_level_percent": {"Cr 3d": 67, "Mn 3d": 20, "the rest": 13}, "states_at_the_fermi_level_per_eV_per_atom_of_its_element": {"Cr 3d": 0.33, "Mn 3d": 0.42}}, "ground_state": {"method": "r²SCAN", "program": "our DFT code", "energy_above_hull_meV_per_atom": 24, "magnetic_order": "ferrimagnetic"}, "notes_on_the_results": {"notes": ["Within 1.5 eV of the Fermi level the density of states, per eV and atom and averaged over about 0.1 eV, is highest (2.44) at +1.35 eV. Within 1.5 eV of the Fermi level it is lowest (0.16) at −0.80 eV."]}, "run_times": {"this_property": ["Our DFT code, r²SCAN single point with density of states (16 atoms, 6×6×6 k-mesh, 11×11×11 k-mesh for the density of states, spin-polarised): 2.4 min on 16 vCPUs (AMD EPYC)."]}}